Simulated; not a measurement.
{"formula": "Sr3P14", "space_group": "P2_1/c", "property": "point defect", "of": {"defect": "interstitial H"}, "method": {"name": "r²SCAN supercell at one k-point, searched from several starting structures in PBEsol, corrected for its size, and set against HSE06's band edges", "program": "VASP 6.6.1, with our DFT code for the band edges and the permittivity, and pydefect 0.10.1 for the correction", "known_error": "This sort of defect wasn't checked systematically, but donors' levels deeper than 0.1 eV were 0.4 eV from measured ones on average, and anion vacancies' 0.6 eV; formation energies were 0.5 eV off for Schottky and Frenkel pairs, nearly all in halides, and a like calculation of neutral oxygen vacancies was 0.8 eV off."}, "notes": ["Charges from +1 to −1 were calculated, in a supercell of 68 atoms whose images lie 11.8 Å apart. There, at one mean-value k-point, away from Γ, VASP relaxed twelve defect structures with PBEsol, and then, with r²SCAN, the best at each charge that the defect held. A relaxation stops, often at its first step in the second functional, once it is predicted to gain under 4 meV more in the first or 8 meV in the second, and that gain is counted. One that runs out of steps may have up to 50 meV left. The size correction (after Kumagai and Oba) uses a static permittivity of 12.0 to 15.0 by axis.", "Only its likeliest places were calculated, so a lower one may have been missed. Only the nearest neighbours are listed, so longer bonds may be left out. HSE06 often makes so wide a gap too narrow, by a few tenths of an eV or, in the widest, by over 2 eV, so levels may lie further from one edge or both than is given, and one just inside the true gap may be missed. The edges' error also passes into the formation energies of charged states, and of those with a shallow or localised carrier.", "The remaining notes are on the crystal's structure and ground state.", "The gap in r²SCAN is typically 20 to 30% too narrow, by our tests."], "structure": {"cell": {"a": 6.386, "b": 12.804, "c": 11.782, "beta": 122.72}, "sites": [["Sr", "2a", 0, 0, 0], ["Sr", "4e", 0.1954, 0.1578, 0.3872], ["P", "4e", 0.0273, 0.1472, 0.6461], ["P", "4e", 0.2454, 0.2273, 0.1376], ["P", "4e", 0.2526, 0.0021, 0.684], ["P", "4e", 0.2792, 0.0822, 0.859], ["P", "4e", 0.3796, 0.7079, 0.7287], ["P", "4e", 0.3888, 0.6758, 0.5485], ["P", "4e", 0.4266, 0.5516, 0.8186]], "relaxed_in": "r²SCAN", "starting_structure": "a calculated one from the Materials Project"}, "values": {"host_band_gap_eV": 2.54, "stable_charges": [1, -1], "transition_levels": [{"charges": "+1/-1", "above_valence_band_eV": 1.7, "below_conduction_band_eV": 0.85}], "formation_energy_with_fermi_level_at_valence_band_top_eV": {"+1": -0.05, "-1": 3.34}, "formation_energy_with_fermi_level_in_mid_gap_eV": 1.22, "growth_for_these_energies": {"favours_the_defect": "most", "chemical_potentials_from_elements_at_0_K_eV": {"H": -0.71}, "in_equilibrium_with": ["H₂ gas at 1000 K and 1 bar"]}}, "ground_state": {"method": "r²SCAN", "program": "our DFT code", "energy_above_hull_meV_per_atom": 3, "magnetic_order": "none"}, "notes_on_the_results": {"notes": ["Aligned by the mean electrostatic potential, HSE06's valence-band top lies 0.29 eV below r²SCAN's, and its conduction-band bottom 0.16 eV above r²SCAN's, whose gap is 2.10 eV with the supercell's settings. Unless it is said below, a deep level stays put while those edges move, so its depth changes by that edge's shift.", "The level (+1/−1) takes more than one electron at once (negative U), and there the charge 0 lies 0.15 eV higher with its electron self-trapped (and its self-interaction taken out).", "At a charge of +1, it has 1 P at 1.43 Å. At a charge of −1, it has 1 P at 1.44 Å.", "The following capture's numbers are only for information, and aren't settled, since one of its two states is never stable. At a charge of 0 the defect can capture a hole from the valence-band top, which frees 1.85 eV. The atoms then move, by 7.9 amu^½ Å in mass-weighted distance, and give 1.23 eV to phonons, so the emission peaks at 0.62 eV. Of that relaxation, 0.10 eV is the correction for the cell's size, mostly for the ions' polarisation beyond it. The motion and its forces are only those within the cell. By the forces that set off that motion, the phonons' mean energy is 16 meV, and so the Huang–Rhys factor is 75. That makes the band 0.33 eV wide at half its height in the cold, and 0.60 eV at 300 K. The two states' parabolas cross 0.08 eV up, which is the classical barrier to capture without light. Any error in HSE06's gap passes into these energies. This capture is at the level (+1/0), 1.85 eV above the valence-band top and 0.69 eV below the conduction-band bottom. That isn't among the levels above, since the state at a charge of 0 misses being stable by 0.15 eV where it comes nearest. In that state the electron traps itself. It is shared by two P that were already bonded, and hold 33% and 23% of its orbital. Their bond lengthens from 2.20 to 2.97 Å. The first P's 2 bonds to Sr, of 3.24 to 3.48 Å, shorten by between 0.11 and 0.22 Å.", "H is bonded at −1 as it is at +1, so it isn't a hydride there, and the two electrons are on the host.", "With the Fermi level at the valence-band top, the formation energy is 1.79 eV at a charge of 0. By these runs that charge is never stable.", "H₂ is taken as no richer than at 1000 K and 1 bar, and all else is at 0 K. With the Fermi level less than 0.05 eV above the valence-band top its energy is below zero, so it would form until it had pushed the Fermi level back."]}, "run_times": {"this_property": ["Our DFT code, r²SCAN single point (34 atoms, 12 k-points): 18 s on 4 vCPUs (AMD EPYC).", "Our DFT code, HSE06 single point with band energies (34 atoms, 12 k-points, bands at 6 k-points): 5.8 min on 32 vCPUs (AMD EPYC).", "Our DFT code, r²SCAN single point with band energies (34 atoms, 45 k-points, bands at 4 k-points): 15 s on 16 vCPUs (AMD EPYC).", "Our DFT code, r²SCAN DFPT Γ-point phonons, permittivity and Born charges with their ground state (34 atoms, 24 k-points, further k-points of its own for the field's response): 5.3 min on 16 vCPUs (Intel Xeon).", "pydefect, finite-size charge corrections, 27 runs: 1 to 4 s each on 4 vCPUs (AMD EPYC), summing to 65 s.", "Its runs, timed or not, include those on the perfect crystal, and any on an element, but not those behind its hull of competing phases."]}}